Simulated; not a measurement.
{"formula": "Ni2TiSn", "space_group": "Fm-3m", "property": "relaxed structure and ground state", "method": {"name": "B3LYP", "program": "dft", "in_general": "The crystal is relaxed with density functional theory in a plane-wave PAW code, using B3LYP, a hybrid functional that was fitted to molecules, with a fifth of exact exchange, with spin. DFT starts from a learned potential's guess (PET-MAD or PET-OMat) where that lies near the starting structure, and from the starting structure too where the guess goes far. A few collinear magnetic orders are tried wherever a moment survives, and the relaxation keeps the starting symmetry unless such an order lowers it. All this is at 0 K, for perfectly ordered crystals, without zero-point energy, spin–orbit coupling, a Hubbard U or long-range dispersion forces. Here r²SCAN relaxes each crystal first and searches its magnetic orders. B3LYP then relaxes it again on a coarser k-mesh, and its energy is corrected to the usual mesh by the change that r²SCAN shows between the two. In HSE06, where we tested it, that leaves an error of about 2 meV per atom in an insulator, and up to 20 in a metal. Where both functionals give a crystal no moments and a gap of over 0.15 eV, and r²SCAN shows that the coarser mesh displaces its structure, that is corrected in the same way.", "caveats": ["Elemental Ni's magnetic order and energy are in doubt, since its d orbitals have several states. In our tests in HSE06, a ferromagnet of lower symmetry lay 0.05 eV per atom below the cubic one that was compared."]}, "notes": ["B3LYP began from r²SCAN's result, and ran on a coarser k-mesh. Its energy is corrected to the usual mesh by the change that r²SCAN shows between the two, which in a metal leaves it uncertain by 5 to 20 meV per atom.", "Elemental Ni's magnetic order and energy are in doubt, since its d orbitals have several states. In our tests in HSE06, a ferromagnet of lower symmetry lay 0.05 eV per atom below the cubic one that was compared."], "structure": {"cell": {"a": 6.134}, "sites": [["Ni", "8c", 0.25, 0.25, 0.25], ["Ti", "4a", 0, 0, 0], ["Sn", "4b", 0.5, 0.5, 0.5]], "relaxed_in": "B3LYP", "starting_structure": "a measured one from the Crystallography Open Database", "before_relaxation": {"space_group": "Fm-3m", "cell": {"a": 6.089}, "sites": [["Ni", "8c", 0.25, 0.25, 0.25], ["Ti", "4a", 0, 0, 0], ["Sn", "4b", 0.5, 0.5, 0.5]]}}, "values": {"volume_Å3_per_atom": 14.42, "density_g_per_cm3": 8.17, "band_gap_eV": 0.0, "magnetic_order": "none"}, "measured": ["Measured at an unlisted temperature: a = 6.089 Å (Jeitschko, Metallurgical Transactions 1, 3159, 1970; COD 1538588). The relaxed volume is 2.2% larger."], "notes_on_the_results": {"notes": ["Relaxed Ni₂TiSn: space group Fm-3m, 4 atoms in the primitive cell, 14.42 Å³ per atom, 8.17 g/cm³", "Neighbours: Ni has 4 Sn at 2.66 Å, 4 Ti at 2.66 Å and 6 Ni at 3.07 Å. Ti has 8 Ni at 2.66 Å and 6 Sn at 3.07 Å. Sn has 8 Ni at 2.66 Å and 6 Ti at 3.07 Å.", "Formation energy: −0.410 eV per atom, from ferromagnetic fcc Ni (space group Fm-3m), hcp Ti (space group P6_3/mmc) and grey Sn (space group Fd-3m).", "Magnetism: no moments. No lower state with moments came from a search in r²SCAN, or from a start with high spins in B3LYP.", "r²SCAN had relaxed the crystal to 13.95 Å³ per atom.", "Band gap (B3LYP): none, so it is a metal."]}, "run_times": {"this_calculation": ["r²SCAN single point, 9 runs: from 4 s (4 atoms, 8×8×8 k-mesh, light settings) to 10 s (8 atoms, 256 k-points, spin-polarised, light settings) on 4 vCPUs (Intel Xeon), summing to 53 s.", "r²SCAN relaxation, 2 runs (4 atoms): 6 s (9×9×9 k-mesh, 5 steps) and 12 s (16×16×16 k-mesh, 3 steps) on 4 vCPUs (Intel Xeon).", "B3LYP single point, 3 runs (4 atoms, 7×7×7 k-mesh): from 35 s to 1.9 min (spin-polarised) on 16 vCPUs, summing to 3.6 min.", "B3LYP relaxation (4 atoms, 7×7×7 k-mesh, 4 steps): 60 s on 16 vCPUs (AMD EPYC).", "Together these used 78 vCPU-minutes."]}}